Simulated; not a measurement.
{"formula": "NdCrO3", "space_group": "Pnma", "property": "electric field gradients and quadrupole couplings", "method": {"name": "r²SCAN+U (U = 1 eV on Cr)", "program": "our DFT code", "known_error": "In our tests on 74 crystals, none a known magnet or with a U, 83 quadrupole couplings lay typically 10% from the measured ones, but small ones can be far off, and in four salts with nearly degenerate d orbitals Fe's Mössbauer splittings were mostly 1.6 to 3 times too large."}, "notes": ["The gradients are for atoms at rest. Vzz is the tensor's principal value of largest size. A coupling is the size of eQVzz/h, for the isotope's tabulated quadrupole moment Q (Stone, IAEA, INDC(NDS)-0833, 2021). A site's number counts its element's sites in the structure's order.", "The gradients are those of the magnetic state, whose order, uneven filling of the orbitals or slight distortion can give a site a gradient or an asymmetry that the structure's symmetry forbids. Where it makes a site's atoms differ, the largest is given. An NQR line leaves out the hyperfine field of that order, which would split it.", "Any hyperfine field from the 4f moments of Nd is left out.", "The remaining notes are on the crystal's structure and ground state.", "Nd is calculated as trivalent, with its 4f electrons held in the core, so their moment and levels are left out. Its PAW file is pslibrary's, regenerated with an added f projector that was set by agreement with VASP.", "In our tests on oxides, the gap in r²SCAN with a U missed measured ones by 0.5 eV on average, and was about as often too wide as too narrow.", "r²SCAN+U can choose the wrong magnetic order, or give one to a crystal that really has none."], "structure": {"cell": {"a": 5.517, "b": 7.714, "c": 5.428}, "sites": [["Nd", "4c", 0.0456, 0.25, 0.4895], ["Cr", "4a", 0, 0, 0], ["O", "4c", 0.4816, 0.25, 0.5805], ["O", "8d", 0.2113, 0.543, 0.7105]], "relaxed_in": "r²SCAN+U (U = 1 eV on Cr)", "starting_structure": "a measured one from the Crystallography Open Database"}, "values": {"sites": {"Nd": {"Vzz_1e21_V_per_m2": null}, "Cr": {"Vzz_1e21_V_per_m2": 0.29, "asymmetry": 0.65, "isotope": "53Cr", "quadrupole_coupling_size_MHz": 1.07, "highest_NQR_line_MHz": 0.57}, "O1": {"Vzz_1e21_V_per_m2": 4.65, "asymmetry": 0.17, "Vzz_axis": "along b", "isotope": "17O", "quadrupole_coupling_size_MHz": 2.88, "highest_NQR_line_MHz": 0.859}, "O2": {"Vzz_1e21_V_per_m2": 4.6, "asymmetry": 0.41, "Vzz_axis": "at 12° to its shortest bond (to Cr)", "isotope": "17O", "quadrupole_coupling_size_MHz": 2.85, "highest_NQR_line_MHz": 0.828}}}, "ground_state": {"method": "r²SCAN+U", "program": "our DFT code", "energy_above_hull_meV_per_atom": 0, "magnetic_order_without_4f_moments": "antiferromagnetic"}, "notes_on_the_results": {"notes": ["In 10²¹ V/m², Vzz comes out as −11.3 (asymmetry 0.34) at Nd. That isn't given as a value, since the 4f electrons are frozen as a round shell, which leaves out their own gradient.", "By Löwdin's projections, O1's p orbital along the axis of Vzz holds 1.62 electrons, and the two across it 1.71 each on average; O2's p orbital along the axis of Vzz holds 1.62 electrons, and the two across it 1.71 each on average. These counts move charge from anions to cations, so they compare only between sites with like neighbours, and to about 0.03 electron. In our tests an imbalance of under 0.2 electron followed the gradient poorly."]}, "run_times": {"this_property": ["Our DFT code, r²SCAN+U single point with electric field gradients (20 atoms, 180 k-points, spin-polarised): 25 s on 16 vCPUs (AMD EPYC).", "Our DFT code, r²SCAN+U single point (20 atoms, 180 k-points, spin-polarised): 37 s on 16 vCPUs (AMD EPYC).", "Together these used 17 vCPU-minutes."]}}